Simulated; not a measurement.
{"formula": "CsKNa2S2", "space_group": "P4mm", "property": "effective masses", "method": {"name": "r²SCAN+rVV10 without spin–orbit coupling or phonons, as the bare bands' conductivity masses, averaged over each edge's carriers at 300 K", "program": "The DFT code and BoltzTraP2 26.3.1", "known_error": "In our tests against HSE06 with spin–orbit coupling, r²SCAN's mean masses were 8% off for the electrons of 12 semiconductors and 13% off for the holes of nine, which were mostly too light."}, "notes": ["A carrier's mass is the harmonic mean over directions.", "The distance to the next band is the least at one k-point, among the states within 0.1 eV of the edge.", "Spin–orbit coupling splits a degenerate valence top, and can make the holes' density-of-states mass lighter.", "The remaining notes are on the crystal's structure and ground state.", "The gap in r²SCAN+rVV10 is typically 20 to 30% too narrow, by our tests."], "values": {"electron_mass_mₑ": 0.32, "electron_masses_by_direction_mₑ": {"in the ab plane": 0.32, "along c": 0.33}, "electron_density_of_states_mass_mₑ": 0.32, "effective_density_of_conduction_states_at_300_K_per_cm3": 4.5e+18, "conduction_bottom_at": "Γ", "distance_to_the_next_conduction_band_eV": 0.69, "hole_mass_mₑ": 2.3, "hole_masses_by_direction_mₑ": {"in the ab plane": 1.8, "along c": 4.8}, "hole_density_of_states_mass_mₑ": 3.5, "effective_density_of_valence_states_at_300_K_per_cm3": 1.6e+20, "valence_top_at": "Z", "distance_to_the_next_valence_band_eV": 0.0}, "structure": {"cell": {"a": 4.67, "c": 7.635}, "sites": [["Cs", "1a", 0, 0, 0], ["K", "1b", 0.5, 0.5, 0.298], ["Na", "2c", 0.5, 0, 0.6434], ["S", "1a", 0, 0, 0.4407], ["S", "1b", 0.5, 0.5, 0.8452]], "relaxed_in": "r²SCAN+rVV10", "starting_structure": "a calculated one from the Open Quantum Materials Database"}, "ground_state": {"method": "r²SCAN+rVV10", "program": "dft", "energy_above_hull_meV_per_atom": 25, "magnetic_order": "none"}, "notes_on_the_results": {"notes": ["Two bands meet at the valence top, to within 5 meV."]}, "run_times": {"this_property": ["r²SCAN+rVV10 single point with band energies, 4 runs (6 atoms, 75 k-points): from 13 s (bands at 42 k-points) to 21 s (bands at 144 k-points) on 4 vCPUs (Intel Xeon), summing to 67 s.", "r²SCAN+rVV10 single point with band energies, 2 runs (6 atoms, 75 k-points, bands at 320 k-points): 7 s each on 16 vCPUs (Intel Xeon).", "BoltzTraP2, band interpolation and Boltzmann transport (6 atoms, 6 bands, 293 irreducible k-points): 12 s on 4 vCPUs (AMD EPYC).", "Together these used 9.0 vCPU-minutes."]}}